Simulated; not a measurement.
{"formula": "SrYAgTeSe2", "space_group": "Cmcm", "property": "dielectric response", "method": {"name": "r²SCAN perturbation theory for the field, and r²SCAN+rVV10 finite displacements for the vibrations, at 0 K", "program": "dft", "known_error": "In our tests against measurements, in r²SCAN, electronic permittivities over 5, in transition metals' compounds, were typically 16% too high (12 crystals), and static ones under 20 in those compounds were 13% off (10, mostly measured at room temperature)."}, "notes": ["In our tests on crystals that have gaps under 1.5 eV and no Pb or Bi, the electronic permittivity was up to 40% off.", "The indices and the reflectance, at normal incidence, hold well below the gap and above the vibrations, and the polarisability is by Clausius and Mossotti's relation. A single permittivity is a mean over directions, and the single index and the reflectance follow from the mean electronic permittivity. The principal indices are listed lowest first, and the birefringence is their spread.", "Tensors have x along a and y in the plane of a and b, and a Born tensor is that of the atom at its site's listed position, with a row for each direction of the field.", "The listed frequencies are harmonic, at Γ and transverse, with each degenerate set given once. Stability away from Γ wasn't calculated.", "The values leave out spin–orbit coupling.", "The remaining notes are on the crystal's structure and ground state.", "r²SCAN+rVV10 puts Cu's and Ag's filled d levels too high, so such a compound's gap is typically 0.6 to 1.1 eV too narrow, and can close.", "With spin–orbit coupling a gap in r²SCAN+rVV10 is usually too narrow, so it needn't be nearer the real one than the gap without."], "caution": "Some of these results are doubtful; see the notes after them.", "structure": {"cell": {"a": 4.195, "b": 14.216, "c": 11.158}, "sites": [["Ag", "4c", 0, 0.4761, 0.25], ["Sr", "4c", 0, 0.7788, 0.25], ["Y", "4a", 0, 0, 0], ["Te", "4c", 0, 0.1014, 0.25], ["Se", "8f", 0, 0.3667, 0.0613]], "relaxed_in": "r²SCAN+rVV10", "starting_structure": "a calculated one from the Open Quantum Materials Database"}, "values": {"static_permittivity": 15.7, "electronic_permittivity": 6.79, "ionic_permittivity": 8.91, "refractive_index": 2.61, "principal_refractive_indices": [2.483, 2.663, 2.669], "birefringence": 0.187, "reflectance_below_the_gap": 0.198, "electronic_polarisability_Å3_per_formula_unit": 26.2, "static_permittivity_tensor": [[16.3, 0, 0], [0, 11.9, 0], [0, 0, 18.9]], "electronic_permittivity_tensor": [[7.09, 0, 0], [0, 6.16, 0], [0, 0, 7.13]], "born_charges_e": [{"site": "Ag", "mean": 0.51, "tensor": [[0.44, 0, 0], [0, 0.54, 0], [0, 0, 0.54]]}, {"site": "Sr", "mean": 2.83, "tensor": [[2.74, 0, 0], [0, 3.45, 0], [0, 0, 2.31]]}, {"site": "Y", "mean": 3.66, "tensor": [[4.41, 0, 0], [0, 2.25, 0.09], [0, -0.05, 4.31]]}, {"site": "Te", "mean": -2.2, "tensor": [[-1.84, 0, 0], [0, -2.03, 0], [0, 0, -2.71]]}, {"site": "Se", "mean": -2.4, "tensor": [[-2.87, 0, 0], [0, -2.1, 0.32], [0, 0.39, -2.22]]}], "infrared_active_frequencies_cm-1": [32, 56, 66, 84, 98, 100, 115, 130, 132, 132, 142, 147, 154, 183, 185, 193], "permittivity_that_each_adds": [0.89, 0.01, 0.01, 0.01, 1.27, 0.01, 1.35, 1.4, 0.0, 2.96, 0.08, 0.32, 0.35, 0.0, 0.06, 0.19], "other_optical_frequencies_cm-1": [42, 50, 53, 57, 78, 88, 102, 109, 116, 125, 127, 141, 143, 150, 155, 171, 174], "highest_polar_longitudinal_frequency_cm-1": 211}, "ground_state": {"method": "r²SCAN+rVV10", "program": "dft", "energy_above_hull_meV_per_atom": 77, "magnetic_order": "none"}, "notes_on_the_results": {"notes": ["The least direct gap is only 1.39 eV in r²SCAN+rVV10, whose gaps are usually too narrow, so the electronic permittivity and the figures that grow with it may be too large. In our tests r²SCAN's ε∞ was 7% above measurement in GaAs, but 29% in Cu₂O, whose band edge has d states.", "Of the 8.91 that the ions add to the mean permittivity, 2.96 comes from the vibration at 132 cm⁻¹ (kinetic energy 45% Y, 42% Se and 12% Sr), 1.40 from that at 130 cm⁻¹ (70% Y and 25% Te) and 1.35 from that at 115 cm⁻¹ (69% Sr and 28% Se). The lowest vibration that adds 0.1 or more is at 32 cm⁻¹ (36% Sr, 26% Se, 23% Y and 12% Te), and adds 0.89. The polar vibrations' mean frequency, weighted by what each adds and taken over inverse squares, is 79 cm⁻¹.", "The lowest optical vibration's kinetic energy is 36% Sr, 26% Se, 23% Y and 12% Te, and the highest one's 69% Y and 28% Se.", "The structure's symmetry forbids piezoelectricity."]}, "run_times": {"this_property": ["r²SCAN+rVV10 finite-difference Γ-point phonons with their ground state (12 atoms, 80 k-points): 89 s on 16 vCPUs (Intel Xeon).", "r²SCAN DFPT permittivity and Born charges with their ground state (12 atoms, 80 k-points, 240-point k-mesh for the density and further k-points of its own for the field's response): 1.9 min on 16 vCPUs (Intel Xeon).", "Together these used 54 vCPU-minutes."]}}